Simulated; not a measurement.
{"formula": "LaYSe3", "space_group": "Pmmn", "property": "refractive index and optical absorption", "method": {"name": "r²SCAN+rVV10 by independent particles, moved to HSE06's gap, without excitons, local fields, phonons or spin–orbit coupling", "program": "dft", "known_error": "In our tests on 54 crystals with direct gaps over 1.2 eV, it missed the refractive index measured below the gap by 3% on average, while Abbe numbers were about a quarter too high, and absorption near the edge was often only half the measured."}, "notes": ["r²SCAN+rVV10 misplaces the f levels of La, so the transitions from or to them are unreliable.", "The onsets share the error of HSE06's gap. In our tests on 150 semiconductors to which it gave 1 to 4 eV, HSE06 missed the measured gap by 0.3 eV on average, and was up to about 1 eV too narrow in ionic ones."], "caution": "Some of these results are doubtful; see the notes after them.", "structure": {"origin_choice": 2, "cell": {"a": 4.176, "b": 7.03, "c": 9.131}, "sites": [["La", "2a", 0.25, 0.25, 0.1503], ["Y", "2b", 0.25, 0.75, 0.3992], ["Se", "2b", 0.25, 0.75, 0.0737], ["Se", "4e", 0.25, 0.5179, 0.6638]], "relaxed_in": "r²SCAN+rVV10", "starting_structure": "a calculated one from the Alexandria database"}, "values": {"refractive_index_at_long_wavelengths": 2.77, "electronic_permittivity": 7.69, "refractive_index_at_589_nm": 3.07, "refractive_index_at_589_nm_by_polarisation": {"along a": 3.09, "along b": 3.07, "along c": 3.05}, "birefringence_at_long_wavelengths": 0.058, "birefringence_at_589_nm": 0.033, "abbe_number": null, "onset_of_direct_absorption_at_1_per_μm_eV": 1.49, "onset_above_band_gap_eV": 0.33, "onset_of_direct_absorption_at_10_per_μm_eV": 2.78, "direct_absorption_at_589_nm_per_μm": 2.6, "efficiency_of_an_ideal_solar_cell_0.5_μm_thick_by_direct_absorption_percent": 20.7}, "ground_state": {"method": "r²SCAN+rVV10", "program": "dft", "energy_above_hull_meV_per_atom": 51, "magnetic_order": "none"}, "notes_on_the_results": {"notes": ["Every transition is moved up by 0.35 eV, which makes the least direct gap 1.16 eV, as in HSE06. That is also its band gap.", "The transition across r²SCAN+rVV10's least direct gap, at Γ, is forbidden or nearly so: its Kane energy 2|p|²/m is under 0.01 eV. The first transition at that point whose mean Kane energy is 1 eV or more lies 1.57 eV higher.", "Direct absorption that is under 1 per μm, but can still matter in a thick piece, begins at the least direct gap of 1.16 eV.", "Some polarisation reaches 1 per μm at 1.41 eV, and at 2.10 eV all of them do, a spread of 0.68 eV. By axis, it is first reached at 2.10 eV along a, 1.41 eV along b and 2.01 eV along c.", "Up to 8 eV, the mean ε₂, smoothed by 0.1 eV, has a peak of 12 at 5.4 eV.", "Light of 589 nm lies above the direct gap, so the index there is the real part of a complex one, which we haven't tested and which can change fast with the wavelength. The mean index rises by 0.2429 from 656 to 486 nm, for an Abbe number of 8.5, which doesn't count, since the crystal absorbs at or near those wavelengths.", "Sunlight (AM1.5G) offers 42.0 mA/cm² above the band gap of 1.16 eV, of which a film 500 nm thick on a mirror, with no reflection at its front, absorbs 26.4. With only the radiative loss of a perfect absorber with that gap, a film's efficiency would be 20.7%.", "The remaining notes are on the crystal's structure and ground state.", "Another structure of this formula, one from Alexandria in space group Pnma, lies 49 meV per atom below the crystal.", "At its size, the gap in r²SCAN+rVV10 is typically 20 to 40% too narrow, by our tests, and can be under half the real one."]}, "run_times": {"this_property": ["HSE06 single point with band energies (10 atoms, 72 k-points, bands at 2 k-points): 26 s on 16 vCPUs (AMD EPYC).", "r²SCAN+rVV10 single point with independent-particle optics (10 atoms, 120 k-points, 60-point k-mesh for the optics, 153 bands, k·p interpolation between the k-points): 72 s on 4 vCPUs (AMD EPYC).", "r²SCAN+rVV10 single point with independent-particle optics (10 atoms, 120 k-points, 1 k-point for the optics, 50 empty bands): 36 s on 4 vCPUs (AMD EPYC).", "Together these used 14 vCPU-minutes."]}}